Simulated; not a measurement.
{"formula": "CaIr6Si4", "space_group": "P-6m2", "property": "relaxed structure and formation energy", "method": {"name": "r²SCAN", "program": "our DFT code", "known_error": "On alloys and other crystals with few anions or none in our tests, it missed measured formation enthalpies by 0.05 eV per atom and volumes by 1.5% on average. Its competing phases and elements may have used any of our builds. Put on one zero, their energies agreed within 0.13 meV per atom in nine of ten, but about one magnetic run in fifty ended in another state."}, "notes": ["A learned potential took the relaxation's first steps, and DFT finished it. No distortion of lower symmetry was looked for, except any that an order of spins or orbitals brings, so the crystal may be unstable against one.", "The values with spin–orbit coupling rest on a further run, with no atom moved. All the others leave it out. In our tests on six compounds, our DFT code and VASP differed by 0.01 eV per atom on average in the coupling's effect on the formation energy.", "The hull is built from a list of measured and predicted phases of these elements, in the same method. Most of those were relaxed by a learned potential and then loosely by DFT, which in a few left the potential's cell as it was.", "In our tests the cohesive energies of 22 transition metals missed by 0.4 eV per atom on average, and a compound carries its elements' errors in proportion.", "The states at the Fermi level are averaged over about 0.1 eV.", "A label such as Ir1 counts that element's sites, in the structure's order.", "The formation energy is relative to fcc Ca, fcc Ir and diamond Si.", "Our list of phases has no other structure of this formula, so none was compared."], "values": {"formation_energy_eV_per_atom": -0.815, "energy_above_hull_meV_per_atom": 6, "cohesive_energy_eV_per_atom": 6.59, "band_gap_eV": 0.0, "states_at_fermi_level_per_eV_per_atom": 0.28, "unenhanced_sommerfeld_coefficient_mJ_per_K2_per_mol_of_atoms": 0.66, "density_g_per_cm3": 13.44, "volume_Å3_per_atom": 14.66, "magnetic_order": "none", "formation_energy_with_spin_orbit_eV_per_atom": -0.787, "band_gap_with_spin_orbit_eV": 0.0, "states_at_fermi_level_with_spin_orbit_per_eV_per_atom": 0.31, "dimensions_of_bonding": 3, "is_polar": false, "nearest_neighbours_Å": {"Ir–Si": 2.4, "Ca–Si": 3.04}, "neighbours": {"Ca": "6 Si at 3.04 Å and 12 Ir (6 at 3.07 and 6 at 3.52 Å)", "Ir1": "5 Si (1 at 2.42 and 4 at 2.51 Å), 6 Ir (2 at 2.80 and 4 at 2.86 Å) and 2 Ca at 3.52 Å", "Ir2": "4 Si (2 at 2.40 and 2 at 2.50 Å), 6 Ir (2 at 2.82 and 4 at 2.86 Å) and 2 Ca at 3.07 Å", "Si1": "9 Ir (3 at 2.42 and 6 at 2.50 Å) [tricapped trigonal prism]", "Si2": "6 Ir (2 at 2.40 and 4 at 2.51 Å), 2 Si at 2.88 Å and 2 Ca at 3.04 Å"}, "shortest_distances_of_other_pairs_Å": {"Ca–Ca": 3.8}, "lowest_mixture_of_other_formulas": [{"formula": "Ca5Ir19Si12", "space_group": "P-62m", "share_of_atoms": 0.654, "formation_energy_eV_per_atom": -0.89, "structure_is_by_analogy": true}, {"formula": "Ir3Si2", "space_group": "P-3m1", "share_of_atoms": 0.273, "formation_energy_eV_per_atom": -0.68, "structure_is_by_analogy": true}, {"formula": "IrSi", "space_group": "Pnma", "share_of_atoms": 0.073, "formation_energy_eV_per_atom": -0.731, "structure_is_from": "the Materials Project"}], "energy_above_that_mixture_meV_per_atom": 6}, "structure": {"cell": {"a": 7.002, "c": 3.798}, "sites": [["Ca", "1a", 0, 0, 0], ["Ir", "3j", 0.5332, 0.4668, 0], ["Ir", "3k", 0.1989, 0.8011, 0.5], ["Si", "1c", "1/3", "2/3", 0], ["Si", "3k", 0.8038, 0.1962, 0.5]], "relaxed_in": "r²SCAN", "before_relaxation": {"source": "a calculated one from the Alexandria database", "space_group": "P-6m2", "cell": {"a": 7.059, "c": 3.823}, "sites": [["Ca", "1a", 0, 0, 0], ["Ir", "3j", 0.5333, 0.4667, 0], ["Ir", "3k", 0.1985, 0.8015, 0.5], ["Si", "1c", "1/3", "2/3", 0], ["Si", "3k", 0.8035, 0.1965, 0.5]]}}, "notes_on_the_results": {"notes": ["The relaxed crystal is itself among the listed phases, one from Alexandria.", "No lower state came from starting with parallel spins."]}, "run_times": {"relaxation_and_ground_state": ["The learned potential PET-MAD, first guess at the structure, which DFT may not use (11 atoms): 18 s on 4 vCPUs (AMD EPYC).", "Our DFT code, r²SCAN single point, 5 runs (11 atoms): from 9 s (225 k-points, light settings) to 21 s (637 k-points) on 4 vCPUs (AMD EPYC), summing to 76 s.", "Our DFT code, r²SCAN relaxation (11 atoms, 270 k-points, 5 steps): 24 s on 4 vCPUs (AMD EPYC).", "Our DFT code, r²SCAN relaxation (11 atoms, 637 k-points, 3 steps): 11 s on 16 vCPUs (AMD EPYC).", "Our DFT code, r²SCAN single point with band energies (11 atoms, 396 k-points, bands at 144 k-points): 15 s on 16 vCPUs (AMD EPYC).", "Our DFT code, r²SCAN single point with density of states (11 atoms, 128 k-points, 1,024-point k-mesh for the density of states): 20 s on 4 vCPUs (AMD EPYC).", "Our DFT code, r²SCAN+SOC single point with density of states (11 atoms, 128 k-points, 1,024-point k-mesh for the density of states): 26 s on 16 vCPUs (AMD EPYC).", "Together these used 23 vCPU-minutes."]}}